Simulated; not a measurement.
{"material": "amorphous SiO₂/largely crystalline HfO₂ with an oxide layer of 75% Sc and 25% Ga", "family": "dipole layers between amorphous silica and largely crystalline hafnia", "design": {"dopant": "Ga", "codopant": "Sc", "share": 75}, "added_cations_1e14_per_cm2": {"Ga": 1.81, "Sc": 5.44}, "method": "Learned potentials made this structure. NEP89 quenched the two films, and PET-MAD relaxed them, and then, with every mass set to 25 u, melted the middle of the stack at 5000 K, held it at 3200 K for 4.5 ps, cooled it to 1400 K in 9 ps and then to 100 K, and relaxed it. r²SCAN at 500 eV (PAW, Γ point, dipole correction) then relaxed it for up to 12 steps, towards 0.12 eV/Å. Atoms tagged 0 stayed where the potentials put them, and those tagged 2 moved as one body. The undoped stacks' and crystalline oxides' values were calculated beforehand in the DFT code, with the same PAW files. A threshold shift is the vacuum step of a blank, which is the same stack with a layer of HfO₂, less this stack's.", "check_against_measurements": "This method missed its check: for six elements, differences between mean shifts were 0.32 V off, where 0.25 was allowed and predicting no change gives 0.44. That supports a large change's direction, and not its size. The other quantities are unchecked. No measured shift was compared for Ga. Measured with Sc alone, in other stacks: −0.05 V for a whole film of its oxide, with fixed charge taken out (Adachi et al., ECS Transactions 11(4), 157, 2007).", "limits": "There is no silicon channel, gate metal or fixed charge, and the layer was put at the interface by hand. The potentials have no explicit long-range electrostatics. PET-MAD's energies favour large dipoles more than r²SCAN's do, so it probably exaggerates differences between layers. The slab's free faces can set its gap. The melt's height is fixed by an assumed volume for each oxide, which the added thickness mostly repeats.", "note": "This is one small glass. Its step scatters from glass to glass by 0.6 to 1.2 V, depending on the layer, so only the mean of many is a prediction. A state's shares are as the DFT code divides it among the atoms, and another division would give other shares.", "zero_of_the_shifts": "The blank only adds HfO₂ to HfO₂, which should shift nothing, yet its vacuum step lies 0.26 ± 0.05 V from that of the stack with no layer, for an unknown cause. So the zero of these shifts is unsure by about that much, and those from the blank were mostly more negative than the measured ones. This layer's mean shift is negative from the blank and positive from the stack with no layer, so the calculation doesn't show which way it moves a threshold.", "threshold_shift_of_all_cells_V": {"mean": -0.206, "standard_error": 0.065, "cells": 125, "mean_from_the_stack_with_no_layer": 0.062}, "r2SCAN": {"vacuum_step_hafnia_less_silica_eV": -1.435, "slab_gap_eV": 4.252, "highest_filled_state_shares": {"O": 0.94, "Si": 0.01, "Hf": 0.04, "Ga": 0.01, "Sc": 0.01}, "lowest_empty_state_shares": {"O": 0.39, "Si": 0.0, "Hf": 0.6, "Ga": 0.0, "Sc": 0.0}, "threshold_shift_V": -0.188, "largest_force_left_eV_per_angstrom": 0.081, "dopants": {"Ga": {"effective_coordination_number": 4.38, "oxygen_bond_angstrom": 1.881, "share_of_its_oxygens_on_Si": 0.22, "share_of_its_oxygens_on_Hf": 0.67}, "Sc": {"effective_coordination_number": 5.3, "oxygen_bond_angstrom": 2.082, "share_of_its_oxygens_on_Si": 0.36, "share_of_its_oxygens_on_Hf": 0.64}}, "Si_O_Si_bridges": 43, "oxygens_on_one_Si": 10, "O_O_bonds": 0}, "structure_from_the_learned_potentials": {"cell_angstrom": [10.5, 10.5, 29.0], "elements": "O Si O Si O O O Si Si Si Si O O O O O O O Si O O O O O O O O Si Si O O O Si Si Si Si O O O O O Si O Si Si O O Si O O O Si Si Si O O Si O O O O O O O O O O Si Si O O Si O O O O Hf O Hf O Hf O O O O O O O Hf O O O O Hf O Hf Hf Hf Hf Hf O O O O O O O O Hf Hf O O O O O O O O Hf Hf O O Hf O Hf O O Hf O Hf O Hf O O Hf O Hf O Hf Hf O Hf O O O O Ga O O O Sc Sc O Sc O Sc O O O Sc Sc O Ga O", "tags": "11100011011101111000110011011101001011001111000111100000000100000100000112211211111112122112122122112222121111211122211212222222211211212212112211111111111111111111", "positions_angstrom": [[0.483, 3.738, 11.707], [6.27, 3.441, 13.277], [6.204, 2.954, 9.475], [8.991, 2.382, 6.541], [5.299, 9.043, 7.44], [9.316, 6.219, 5.455], [0.464, 8.986, 12.709], [8.073, 1.01, 12.12], [4.609, 7.704, 8.023], [2.058, 3.276, 11.358], [5.884, 4.361, 10.242], [2.057, 9.765, 10.084], [9.418, 9.768, 7.802], [2.443, 1.751, 10.858], [7.062, 5.442, 9.939], [1.996, 7.464, 11.025], [4.474, 5.013, 9.725], [3.86, 3.095, 8.328], [1.38, 1.75, 6.9], [6.755, 5.609, 5.447], [2.968, 3.6, 12.613], [4.246, 7.919, 9.604], [10.026, 8.776, 5.454], [5.055, 3.831, 6.188], [8.775, 4.541, 12.204], [7.928, 1.364, 10.55], [8.08, 2.36, 7.895], [3.105, 8.573, 10.591], [10.016, 5.02, 11.314], [6.898, 4.674, 14.14], [10.437, 7.407, 7.652], [7.494, 2.257, 13.09], [5.292, 5.45, 6.121], [2.692, 6.386, 6.472], [2.532, 0.734, 9.587], [8.342, 5.941, 9.08], [3.893, 9.185, 11.863], [9.702, 5.359, 9.775], [0.071, 2.704, 6.813], [8.96, 0.892, 5.836], [2.062, 4.208, 10.007], [0.5, 7.961, 11.485], [10.327, 6.496, 12.011], [6.876, 9.122, 13.813], [9.948, 10.167, 6.304], [8.339, 5.241, 7.64], [8.464, 3.611, 5.622], [7.232, 1.749, 9.142], [7.321, 10.16, 12.633], [5.288, 9.216, 14.023], [5.071, 2.68, 14.025], [4.161, 2.634, 6.806], [5.199, 0.071, 7.955], [8.218, 5.172, 6.021], [0.951, 0.298, 6.302], [2.693, 2.35, 6.134], [10.4, 7.28, 6.022], [2.547, 5.174, 7.565], [3.906, 0.121, 8.933], [10.212, 8.493, 10.143], [8.208, 7.57, 8.921], [5.4, 6.366, 7.488], [3.919, 6.022, 5.438], [6.625, 0.3, 8.662], [1.715, 1.569, 8.463], [5.848, 4.018, 11.816], [4.995, 1.237, 6.829], [9.597, 8.398, 8.652], [3.162, 4.442, 8.893], [3.12, 7.67, 7.366], [1.366, 6.71, 5.62], [3.738, 9.32, 13.489], [10.27, 7.932, 17.659], [1.811, 9.737, 23.558], [1.812, 6.239, 23.562], [9.622, 1.336, 14.968], [1.353, 6.404, 18.053], [1.81, 2.737, 23.559], [4.063, 7.8, 19.407], [8.133, 6.238, 19.541], [4.076, 1.157, 19.396], [8.176, 4.392, 17.763], [1.167, 2.058, 13.643], [5.617, 4.523, 17.956], [2.986, 2.939, 19.102], [4.216, 4.49, 21.549], [5.442, 1.05, 17.972], [9.466, 4.495, 21.548], [2.962, 7.988, 23.134], [5.433, 6.265, 19.929], [0.093, 9.719, 19.714], [9.47, 7.987, 21.549], [7.599, 6.306, 16.175], [2.959, 0.988, 23.131], [6.737, 0.99, 21.745], [8.679, 7.95, 15.984], [0.376, 9.737, 22.029], [5.627, 6.239, 22.033], [1.077, 9.76, 17.761], [9.165, 8.048, 19.468], [9.463, 0.994, 21.546], [1.491, 4.49, 21.744], [9.502, 9.741, 23.497], [9.5, 2.742, 23.499], [7.016, 2.759, 16.147], [9.504, 6.239, 23.504], [10.039, 7.187, 14.791], [2.846, 8.128, 14.058], [9.261, 0.993, 19.424], [9.469, 4.438, 19.38], [6.741, 4.49, 21.743], [3.018, 6.0, 19.081], [8.144, 2.724, 19.63], [5.38, 7.904, 17.946], [4.212, 0.989, 21.549], [7.063, 6.239, 23.562], [4.253, 9.74, 23.506], [2.322, 8.352, 18.524], [3.094, 2.301, 14.222], [8.208, 0.99, 23.13], [9.415, 4.374, 14.822], [4.253, 6.237, 23.502], [8.212, 7.988, 23.133], [1.496, 7.988, 21.743], [2.959, 4.487, 23.133], [7.06, 2.741, 23.56], [6.743, 7.988, 21.745], [5.623, 2.74, 22.032], [7.062, 9.738, 23.559], [6.715, 2.75, 18.197], [2.436, 2.668, 16.093], [5.624, 9.738, 22.034], [8.007, 9.778, 19.83], [0.149, 2.692, 19.869], [0.374, 2.74, 22.03], [7.93, 0.834, 17.788], [8.21, 4.49, 23.132], [1.488, 0.988, 21.742], [1.5, 2.584, 17.817], [0.376, 6.24, 22.033], [5.415, 2.72, 19.919], [6.704, 6.261, 18.149], [4.218, 7.995, 21.552], [4.25, 2.739, 23.501], [0.058, 1.082, 17.788], [0.55, 4.453, 17.979], [7.872, 4.381, 15.831], [3.062, 0.265, 13.904], [7.586, 7.685, 13.742], [2.531, 0.582, 18.236], [0.518, 0.186, 13.862], [4.257, 4.484, 19.484], [0.82, 9.521, 15.728], [6.539, 9.769, 18.42], [0.115, 6.311, 19.854], [8.649, 5.931, 13.656], [1.852, 6.59, 16.235], [7.822, 8.223, 17.863], [9.636, 1.017, 12.427], [9.836, 2.875, 13.519], [7.96, 1.082, 15.775], [7.561, 9.606, 15.293], [1.334, 7.796, 14.99], [4.995, 9.734, 19.849]]}, "structure_after_r2SCAN": {"cell_angstrom": [10.5, 10.5, 29.0], "elements": "O Si O Si O O O Si Si Si Si O O O O O O O Si O O O O O O O O Si Si O O O Si Si Si Si O O O O O Si O Si Si O O Si O O O Si Si Si O O Si O O O O O O O O O O Si Si O O Si O O O O Hf O Hf O Hf O O O O O O O Hf O O O O Hf O Hf Hf Hf Hf Hf O O O O O O O O Hf Hf O O O O O O O O Hf Hf O O Hf O Hf O O Hf O Hf O Hf O O Hf O Hf O Hf Hf O Hf O O O O Ga O O O Sc Sc O Sc O Sc O O O Sc Sc O Ga O", "tags": "11100011011101111000110011011101001011001111000111100000000100000100000112211211111112122112122122112222121111211122211212222222211211212212112211111111111111111111", "positions_angstrom": [[0.483, 3.728, 11.666], [6.268, 3.396, 13.219], [6.179, 2.958, 9.408], [8.991, 2.382, 6.541], [5.299, 9.043, 7.44], [9.316, 6.219, 5.455], [0.521, 8.917, 12.709], [8.076, 1.001, 12.062], [4.609, 7.704, 8.023], [2.068, 3.279, 11.352], [5.883, 4.351, 10.203], [2.054, 9.77, 10.071], [9.418, 9.768, 7.802], [2.482, 1.762, 10.85], [7.065, 5.437, 9.935], [2.024, 7.454, 10.983], [4.476, 5.022, 9.711], [3.86, 3.095, 8.328], [1.38, 1.75, 6.9], [6.755, 5.609, 5.447], [2.98, 3.667, 12.588], [4.263, 7.927, 9.601], [10.026, 8.776, 5.454], [5.055, 3.831, 6.188], [8.77, 4.527, 12.121], [7.944, 1.426, 10.518], [8.08, 2.36, 7.895], [3.117, 8.587, 10.571], [10.03, 5.007, 11.261], [6.88, 4.659, 14.04], [10.437, 7.407, 7.652], [7.519, 2.224, 13.075], [5.292, 5.45, 6.121], [2.692, 6.386, 6.472], [2.54, 0.74, 9.583], [8.342, 5.941, 9.08], [3.898, 9.219, 11.832], [9.718, 5.362, 9.731], [0.071, 2.704, 6.813], [8.96, 0.892, 5.836], [2.062, 4.207, 10.0], [0.529, 7.93, 11.452], [10.355, 6.47, 11.962], [6.868, 9.148, 13.708], [9.948, 10.167, 6.304], [8.339, 5.241, 7.64], [8.464, 3.611, 5.622], [7.218, 1.759, 9.119], [7.282, 10.148, 12.488], [5.295, 9.272, 13.99], [5.073, 2.609, 13.942], [4.161, 2.634, 6.806], [5.199, 0.071, 7.955], [8.218, 5.172, 6.021], [0.951, 0.298, 6.302], [2.693, 2.35, 6.134], [10.4, 7.28, 6.022], [2.547, 5.174, 7.565], [3.906, 0.121, 8.933], [10.221, 8.49, 10.14], [8.208, 7.57, 8.921], [5.4, 6.366, 7.488], [3.919, 6.022, 5.438], [6.625, 0.3, 8.662], [1.715, 1.569, 8.463], [5.85, 3.942, 11.756], [4.995, 1.237, 6.829], [9.597, 8.398, 8.652], [3.162, 4.442, 8.893], [3.12, 7.67, 7.366], [1.366, 6.71, 5.62], [3.743, 9.337, 13.458], [10.186, 7.93, 17.487], [1.717, 9.738, 23.371], [1.718, 6.24, 23.376], [9.709, 1.406, 14.903], [1.277, 6.401, 17.863], [1.715, 2.738, 23.372], [3.983, 7.803, 19.215], [8.045, 6.248, 19.355], [4.001, 1.161, 19.207], [8.123, 4.381, 17.615], [1.207, 2.044, 13.463], [5.552, 4.529, 17.766], [2.909, 2.939, 18.943], [4.122, 4.49, 21.362], [5.348, 1.069, 17.774], [9.372, 4.496, 21.361], [2.868, 7.989, 22.947], [5.356, 6.273, 19.74], [0.008, 9.712, 19.547], [9.375, 7.988, 21.362], [7.597, 6.3, 16.024], [2.864, 0.989, 22.944], [6.643, 0.991, 21.559], [8.653, 7.961, 15.845], [0.282, 9.738, 21.842], [5.533, 6.24, 21.846], [1.008, 9.761, 17.612], [9.074, 8.051, 19.291], [9.368, 0.995, 21.359], [1.397, 4.49, 21.557], [9.408, 9.742, 23.31], [9.406, 2.743, 23.312], [7.009, 2.759, 15.991], [9.41, 6.24, 23.318], [9.991, 7.178, 14.654], [2.899, 8.118, 14.03], [9.17, 0.992, 19.251], [9.402, 4.446, 19.206], [6.647, 4.492, 21.556], [2.954, 5.999, 18.864], [8.064, 2.724, 19.471], [5.288, 7.9, 17.748], [4.118, 0.99, 21.362], [6.969, 6.24, 23.375], [4.159, 9.741, 23.32], [2.239, 8.349, 18.357], [3.09, 2.319, 14.145], [8.114, 0.991, 22.944], [9.411, 4.385, 14.717], [4.159, 6.238, 23.315], [8.118, 7.989, 22.946], [1.402, 7.99, 21.556], [2.864, 4.488, 22.946], [6.966, 2.742, 23.373], [6.649, 7.989, 21.558], [5.529, 2.741, 21.846], [6.968, 9.739, 23.372], [6.645, 2.747, 18.031], [2.377, 2.693, 15.982], [5.53, 9.739, 21.847], [7.912, 9.78, 19.656], [0.076, 2.686, 19.69], [0.279, 2.74, 21.843], [7.842, 0.845, 17.633], [8.116, 4.491, 22.945], [1.393, 0.989, 21.555], [1.407, 2.577, 17.686], [0.281, 6.241, 21.846], [5.342, 2.724, 19.733], [6.616, 6.279, 17.964], [4.124, 7.996, 21.365], [4.156, 2.74, 23.314], [-0.033, 1.069, 17.627], [0.477, 4.453, 17.82], [7.861, 4.384, 15.711], [3.058, 0.271, 13.877], [7.545, 7.696, 13.65], [2.444, 0.588, 18.084], [0.543, 0.194, 13.783], [4.182, 4.488, 19.289], [0.78, 9.506, 15.589], [6.459, 9.781, 18.223], [0.032, 6.317, 19.674], [8.611, 5.926, 13.556], [1.758, 6.551, 16.046], [7.732, 8.236, 17.686], [9.632, 0.96, 12.384], [9.869, 2.883, 13.435], [8.006, 1.122, 15.624], [7.612, 9.661, 15.136], [1.292, 7.789, 14.796], [4.92, 9.737, 19.656]]}, "run_times": ["melt and quench of 2 cells with the learned potential PET-MAD, 64 runs (164 atoms): 4,152 to 5,146 s each on 4 vCPUs (AMD EPYC).", "r²SCAN relaxation, 127 runs (164 atoms): 97 to 1,127 s each on 16 vCPUs (AMD EPYC, Intel Xeon).", "HSE06 single point, 4 runs (164 atoms): 407 to 981 s each on 16 vCPUs (AMD EPYC, Intel Xeon)."]}